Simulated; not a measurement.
{"formula": "ScSI", "space_group": "Pmmn", "property": "relaxed structure and ground state", "method": {"name": "PBE+D3", "program": "dft", "in_general": "The crystal is relaxed with density functional theory in a plane-wave PAW code, using PBE+D3, with spin. That is PBE, a GGA functional, with the D3(BJ) correction for dispersion forces. DFT starts from a learned potential's guess (PET-MAD or PET-OMat) where that lies near the starting structure, and from the starting structure too where the guess goes far. A few collinear magnetic orders are tried wherever a moment survives, and the relaxation keeps the starting symmetry unless such an order lowers it. All this is at 0 K, for perfectly ordered crystals, without zero-point energy, spin–orbit coupling or a Hubbard U.", "caveats": ["Spin–orbit coupling, which is left out, may narrow this gap. In our tests on 207 iodides, pooled over methods from PBE and r²SCAN to hybrids and G₀W₀, it took 0.2 eV off the gap in the median, and up to 0.5."]}, "structure": {"origin_choice": 2, "cell": {"a": 3.867, "b": 5.056, "c": 8.772}, "sites": [["Sc", "2a", 0.25, 0.25, 0.1114], ["S", "2b", 0.25, 0.75, 0.0817], ["I", "2b", 0.25, 0.75, 0.6471]], "relaxed_in": "PBE+D3", "starting_structure": "a calculated one, made by putting other elements into a structure from the Materials Project or the Crystallography Open Database and relaxing it with the learned potential PET-OMat", "before_relaxation": {"space_group": "Pmmn", "origin_choice": 2, "cell": {"a": 3.927, "b": 5.105, "c": 10.147}, "sites": [["Sc", "2a", 0.25, 0.25, 0.0992], ["S", "2b", 0.25, 0.75, 0.0671], ["I", "2b", 0.25, 0.75, 0.6909]]}}, "values": {"volume_Å3_per_atom": 28.58, "density_g_per_cm3": 3.95, "formation_energy_eV_per_atom": -1.68, "band_gap_eV": 1.52, "least_direct_gap_eV": 1.63, "magnetic_order": "none"}, "notes_on_the_results": {"notes": ["Relaxed ScSI: space group Pmmn, 6 atoms in the primitive cell, 28.58 Å³ per atom, 3.95 g/cm³", "Neighbours: Sc has 4 S (2 at 2.54 and 2 at 2.57 Å) and 2 I at 2.87 Å [ScS₄I₂ octahedron, angles 85 to 98°]. S has 4 Sc (2 at 2.54 and 2 at 2.57 Å). I has 2 Sc at 2.87 Å (85° apart). The shortest Sc–Sc distance is 3.73 Å.", "The strongest bonds, judged by their lengths, form layers, and the shortest contact between those is I–I at 4.10 Å.", "DFT ends in this structure both from the starting structure and from a learned potential's guess.", "Formation energy: −1.680 eV per atom, from hcp Sc (space group P6_3/mmc), orthorhombic S₈ (space group Fddd) and solid I₂ (space group Cmce).", "Magnetism: no moments survive from a start with parallel spins.", "Band gap (PBE+D3): 1.52 eV, indirect, from Γ to a point near k = (0.5, 0.04, 0). The least direct gap is 1.63 eV, at Γ. Spin–orbit coupling, which is left out, may narrow this gap. In our tests on 207 iodides, pooled over methods from PBE and r²SCAN to hybrids and G₀W₀, it took 0.2 eV off the gap in the median, and up to 0.5. Here k is in the reciprocal axes of the conventional cell."]}, "run_times": {"this_calculation": ["PBE+D3 single point, 2 runs (6 atoms, 48 k-points, spin-polarised): 4 s each on 4 vCPUs (AMD EPYC).", "PBE+D3 relaxation, 5 runs (6 atoms): from 4 s (36 k-points, 4 steps) to 12 s (210 k-points, 3 steps) on 4 vCPUs, summing to 41 s.", "PBE+D3 single point with band energies, 4 runs (6 atoms, 60 k-points): from 3 s (bands at 17 k-points) to 6 s (bands at 85 k-points) on 4 vCPUs (AMD EPYC), summing to 17 s.", "s-dftd3, D3 dispersion energies at several volumes (6 atoms): 1 s on 4 vCPUs (AMD EPYC).", "Together these used 4.5 vCPU-minutes."]}}